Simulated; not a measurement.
{"series": "insertion in a surface bond, as the reaction changes (crystal: Si₀.₇₅Ge₀.₂₅; face: (001)-2×1; cover of the other sites: H; strain: that of growth on Si; at a surface Si atom)", "what_changes": "the reaction", "about": "These values are gathered from the members' own records, and the series may have further members that aren't given here. A pair of members is compared in the methods that have both. The methods disagree on it if two put it in opposite orders, each by more than any stated margin, and it's otherwise too close to tell if one is within that margin. Signs are counted likewise. A percentage is null where the mean size is within the margin. Agreement between methods doesn't show that they're right.", "quantities": [{"quantity": "the largest rise on the whole way from the reactants to the products, any desorption included, in eV", "methods_and_checks": [{"for": ["SiCl₂(g) + H* → SiHCl₂*"], "about": "Plane-wave PAW DFT on slabs in the DFT code, with no zero-point terms. A learned potential proposed the structures, r²SCAN+rVV10 converged them, and any other method is a single point on those. This sort of step hasn't been checked against measurements. Where 17 of our saddles' energies from the gas were set against experiments, mostly for small molecules on silicon and metals, r²SCAN+rVV10 was off by 0.38 eV on average (70% of their mean size), and too low in 16. On the same structures the error was 0.30 eV (55%) in rev-vdW-DF2, 0.28 eV (51%) in RPBE. RPBE has no dispersion term, so can put a state that dispersion binds, as it does a large adsorbed molecule, far too high. The methods' agreement is therefore also counted without it."}, {"for": ["SiH₂(g) + H* → SiH₃*"], "about": "Plane-wave PAW DFT on slabs in the DFT code, with no zero-point terms. A learned potential proposed the structures, r²SCAN+rVV10 converged them, and any other method is a single point on those. This sort of step hasn't been checked against measurements. Where 17 of our saddles' energies from the gas were set against experiments, mostly for small molecules on silicon and metals, r²SCAN+rVV10 was off by 0.38 eV on average (70% of their mean size), and too low in 16. On the same structures the error was 0.30 eV (55%) in rev-vdW-DF2, 0.28 eV (51%) in RPBE. RPBE has no dispersion term, so can put a state that dispersion binds, as it does a large adsorbed molecule, far too high. The methods' agreement is therefore also counted without it. A value “on a cluster” is a hybrid's on the slab, corrected to the named method on a cluster that is cut from it, and so isn't independent of that hybrid's."}], "members": [{"member": "SiCl₂(g) + H* → SiHCl₂*", "r²SCAN+rVV10": 0.57, "HSE06-D3(BJ)": 0.76, "rev-vdW-DF2": 0.66, "RPBE": 0.73, "ωB97M-V": 0.84}, {"member": "SiH₂(g) + H* → SiH₃*", "note": "No saddle was found. Its own record lists a doubt.", "r²SCAN+rVV10": 0.0}]}, {"quantity": "the reaction energy, in eV", "methods_and_checks": [{"for": ["SiCl₂(g) + H* → SiHCl₂*"], "about": "Plane-wave PAW DFT on slabs in the DFT code, with no zero-point terms. A learned potential proposed the structures, r²SCAN+rVV10 converged them, and any other method is a single point on those. This sort of step hasn't been checked against measurements. Where 17 of our saddles' energies from the gas were set against experiments, mostly for small molecules on silicon and metals, r²SCAN+rVV10 was off by 0.38 eV on average (70% of their mean size), and too low in 16. On the same structures the error was 0.30 eV (55%) in rev-vdW-DF2, 0.28 eV (51%) in RPBE. RPBE has no dispersion term, so can put a state that dispersion binds, as it does a large adsorbed molecule, far too high. The methods' agreement is therefore also counted without it."}, {"for": ["SiH₂(g) + H* → SiH₃*"], "about": "Plane-wave PAW DFT on slabs in the DFT code, with no zero-point terms. A learned potential proposed the structures, r²SCAN+rVV10 converged them, and any other method is a single point on those. This sort of step hasn't been checked against measurements. Where 17 of our saddles' energies from the gas were set against experiments, mostly for small molecules on silicon and metals, r²SCAN+rVV10 was off by 0.38 eV on average (70% of their mean size), and too low in 16. On the same structures the error was 0.30 eV (55%) in rev-vdW-DF2, 0.28 eV (51%) in RPBE. RPBE has no dispersion term, so can put a state that dispersion binds, as it does a large adsorbed molecule, far too high. The methods' agreement is therefore also counted without it. A value “on a cluster” is a hybrid's on the slab, corrected to the named method on a cluster that is cut from it, and so isn't independent of that hybrid's."}], "members": [{"member": "SiCl₂(g) + H* → SiHCl₂*", "r²SCAN+rVV10": -2.02, "HSE06-D3(BJ)": -2.17, "rev-vdW-DF2": -1.72, "RPBE": -1.18, "ωB97M-V": -1.79}, {"member": "SiH₂(g) + H* → SiH₃*", "note": "Its own record lists a doubt.", "r²SCAN+rVV10": -2.98, "CCSD(T) on a cluster": -2.74, "HSE06-D3(BJ)": -3.04, "rev-vdW-DF2": -2.76, "RPBE": -2.48, "ωB97M-V": -2.68}], "agreement": {"margin": 0.03, "all methods but RPBE and CCSD(T) on a cluster": {"on_each_member's_sign": {"agree": 2, "disagree": 0}, "on_each_pair's_order": {"agree": 1, "disagree": 0}}, "all methods": {"on_each_member's_sign": {"agree": 2, "disagree": 0}, "on_each_pair's_order": {"agree": 1, "disagree": 0}}, "HSE06-D3(BJ) against r²SCAN+rVV10": {"on_each_member's_sign": {"agree": 2, "disagree": 0}, "on_each_pair's_order": {"agree": 1, "disagree": 0}, "mean_difference": -0.105, "mean_absolute_difference_as_percent_of_the_mean_size": 4.2, "mean_absolute_difference_in_changes_between_members_as_percent_of_their_mean_size": 9.4}, "rev-vdW-DF2 against r²SCAN+rVV10": {"on_each_member's_sign": {"agree": 2, "disagree": 0}, "on_each_pair's_order": {"agree": 1, "disagree": 0}, "mean_difference": 0.26, "mean_absolute_difference_as_percent_of_the_mean_size": 10.4, "mean_absolute_difference_in_changes_between_members_as_percent_of_their_mean_size": 8.3}, "ωB97M-V against r²SCAN+rVV10": {"on_each_member's_sign": {"agree": 2, "disagree": 0}, "on_each_pair's_order": {"agree": 1, "disagree": 0}, "mean_difference": 0.265, "mean_absolute_difference_as_percent_of_the_mean_size": 10.6, "mean_absolute_difference_in_changes_between_members_as_percent_of_their_mean_size": 7.3}, "RPBE against r²SCAN+rVV10": {"on_each_member's_sign": {"agree": 2, "disagree": 0}, "on_each_pair's_order": {"agree": 1, "disagree": 0}, "mean_difference": 0.67, "mean_absolute_difference_as_percent_of_the_mean_size": 26.8, "mean_absolute_difference_in_changes_between_members_as_percent_of_their_mean_size": 35.4}}}]}